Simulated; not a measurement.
{"material": "amorphous SiO₂/largely crystalline HfO₂ with an oxide layer of Ce, at 3.6×10¹⁴ cations/cm²", "family": "thinner and thicker dipole layers between amorphous silica and largely crystalline hafnia", "design": {"dopant": "Ce", "codopant": null, "share": 50, "cations": 4}, "added_cations_1e14_per_cm2": {"Ce": 3.63}, "method": "Learned potentials made this structure. NEP89 quenched the two films, and PET-MAD relaxed them, and then, with every mass set to 25 u, melted the middle of the stack at 5000 K, held it at 3200 K for 4.5 ps, cooled it to 1400 K in 9 ps and then to 100 K, and relaxed it. r²SCAN at 500 eV (PAW, Γ point, dipole correction) then relaxed it for up to 12 steps, towards 0.12 eV/Å. Atoms tagged 0 stayed where the potentials put them, and those tagged 2 moved as one body. The undoped stacks' and crystalline oxides' values were calculated beforehand in the DFT code, with the same PAW files. A threshold shift is the vacuum step of a blank, which is the same stack with a layer of HfO₂, less this stack's. The blank's layer has as many cations as this one. What HSE06 adds to the blank is taken from a blank with eight. No cell was tested for whether bonds still join the silica to the hafnia.", "check_against_measurements": "At this dose the method failed its check. With La, Al and Y, mean shifts from the blank were 0.165 V off, where predicting no shift gives 0.166, though the three came out in the measured order. From the stack with no layer, which wasn't the check's zero, they were 0.05 V off. The measured values were interpolated or scaled from other doses, and the other elements and quantities are unchecked at this one. No measured shift was compared for Ce.", "limits": "There is no silicon channel, gate metal or fixed charge, and the layer was put at the interface by hand. The potentials have no explicit long-range electrostatics. PET-MAD's energies favour large dipoles more than r²SCAN's do, so it probably exaggerates differences between layers. The slab's free faces can set its gap. The melt's height is fixed by an assumed volume for each oxide, which the added thickness mostly repeats.", "note": "This is one small glass. Its step scatters from glass to glass by 0.6 to 1.2 V, depending on the layer, so only the mean of many is a prediction. A state's shares are as the DFT code divides it among the atoms, and another division would give other shares.", "zero_of_the_shifts": "The blank only adds HfO₂ to HfO₂, which should shift nothing, yet its vacuum step lies 0.21 ± 0.05 V from that of the stack with no layer, for an unknown cause. So the zero of these shifts is unsure by about that much, and those from the blank were mostly more negative than the measured ones.", "threshold_shift_of_all_cells_V": {"mean": -0.343, "standard_error": 0.061, "cells": 125, "mean_from_the_stack_with_no_layer": -0.133}, "r2SCAN": {"vacuum_step_hafnia_less_silica_eV": -0.971, "slab_gap_eV": 1.262, "highest_filled_state_shares": {"O": 0.95, "Si": 0.0, "Hf": 0.05, "Ce": 0.0}, "lowest_empty_state_shares": {"O": 0.04, "Si": 0.0, "Hf": 0.0, "Ce": 0.96}, "threshold_shift_V": -1.4, "largest_force_left_eV_per_angstrom": 0.071, "dopants": {"Ce": {"effective_coordination_number": 4.92, "oxygen_bond_angstrom": 2.222, "share_of_its_oxygens_on_Si": 0.53, "share_of_its_oxygens_on_Hf": 0.53}}, "Si_O_Si_bridges": 39, "oxygens_on_one_Si": 18, "O_O_bonds": 0}, "structure_from_the_learned_potentials": {"cell_angstrom": [10.5, 10.5, 29.0], "elements": "O O Si O Si Si Si O O O O Si O O O O O O O Si O Si O Si O Si Si O O Si O Si O O O O O Si O O Si O Si Si O O Si O O O O Si Si O O O Si O Si O O O O O O O O Si O Si Si O O O O O Hf O O Hf Hf Hf O O Hf O O O O O Hf O O Hf Hf Hf Hf O O O O O Hf O Hf O O O Hf O O O O O O O Hf Hf Hf Hf Hf O Hf Hf O O O O O O Hf O O Hf O O O Hf O O Hf O O O Ce O O O Ce O Ce Ce O O O O", "tags": "101011100100100101101010100100100100001110111010000001001110011101100010112121111111211222211212121111211221211222221111112121111111211112211111111111111111", "positions_angstrom": [[3.668, 1.278, 10.242], [4.858, 1.587, 7.915], [4.845, 6.683, 9.822], [4.294, 5.002, 6.993], [8.967, 2.538, 12.451], [4.434, 0.984, 11.641], [8.109, 4.452, 15.403], [9.667, 4.363, 6.398], [8.791, 8.791, 8.541], [10.286, 2.714, 13.345], [9.619, 6.216, 8.061], [8.195, 3.984, 7.019], [3.856, 5.772, 10.7], [8.882, 0.385, 5.447], [7.023, 5.058, 6.662], [9.139, 2.951, 10.908], [2.601, 3.229, 6.182], [0.835, 5.356, 11.602], [6.671, 4.008, 10.682], [2.325, 1.642, 6.283], [2.684, 1.003, 19.155], [7.65, 1.052, 6.292], [1.394, 0.748, 14.685], [9.894, 7.629, 8.798], [3.22, 1.29, 12.705], [5.708, 5.776, 7.25], [1.197, 8.036, 6.522], [2.588, 6.107, 16.96], [0.794, 8.129, 8.119], [0.125, 5.529, 6.967], [5.71, 7.615, 10.833], [8.999, 10.402, 8.547], [2.305, 1.253, 7.886], [7.812, 4.803, 17.038], [0.942, 1.291, 5.54], [7.701, 0.554, 7.844], [5.988, 5.991, 8.838], [3.509, 1.893, 8.792], [5.061, 9.987, 11.599], [7.478, 8.765, 12.446], [4.67, 9.405, 14.379], [0.524, 9.231, 5.669], [5.898, 8.655, 12.033], [2.185, 0.206, 13.367], [7.644, 5.775, 14.627], [8.339, 3.732, 8.615], [6.559, 5.75, 17.677], [3.242, 3.494, 8.802], [4.696, 9.592, 7.358], [5.389, 7.23, 6.589], [7.774, 2.646, 6.24], [4.857, 0.524, 6.657], [4.173, 8.086, 7.266], [8.784, 5.498, 10.743], [3.883, 7.493, 8.76], [3.593, 0.827, 5.674], [8.218, 4.083, 10.188], [5.576, 0.24, 14.247], [10.021, 6.254, 11.485], [1.544, 5.079, 7.627], [6.196, 0.616, 5.759], [4.994, 4.304, 12.855], [7.627, 3.374, 12.984], [10.154, 7.563, 10.421], [0.556, 6.672, 5.901], [9.274, 0.228, 10.09], [5.307, 8.17, 13.494], [10.387, 0.167, 6.026], [2.803, 8.039, 6.406], [2.924, 4.26, 7.397], [6.177, 3.49, 12.152], [10.269, 0.291, 7.637], [2.458, 2.793, 20.88], [8.358, 0.948, 20.701], [6.001, 4.459, 21.73], [1.117, 10.173, 12.282], [1.726, 6.206, 22.707], [4.919, 6.21, 20.267], [9.421, 9.556, 14.153], [1.581, 5.91, 18.876], [6.185, 9.117, 17.409], [6.247, 2.712, 17.221], [4.41, 2.416, 16.698], [7.22, 9.798, 19.04], [9.411, 0.957, 22.484], [4.911, 2.723, 20.264], [9.634, 1.099, 15.906], [6.0, 0.959, 21.737], [8.197, 2.707, 22.831], [3.056, 7.957, 22.668], [6.889, 6.212, 21.111], [1.552, 8.169, 15.524], [2.334, 6.344, 13.726], [1.726, 9.703, 22.71], [4.052, 7.982, 20.838], [6.89, 2.708, 21.112], [1.241, 2.609, 19.142], [8.195, 6.201, 22.827], [10.401, 5.831, 17.774], [9.9, 9.795, 17.873], [7.27, 9.094, 15.567], [9.715, 4.23, 15.388], [9.413, 4.457, 22.472], [7.249, 3.04, 15.474], [3.203, 3.948, 16.778], [3.052, 0.955, 22.658], [10.475, 2.699, 21.768], [0.469, 4.418, 19.748], [6.89, 9.709, 21.115], [8.44, 4.37, 20.726], [2.485, 6.203, 20.784], [8.195, 9.703, 22.837], [10.474, 6.205, 21.771], [10.474, 9.703, 21.78], [5.999, 7.959, 21.738], [0.686, 4.452, 23.544], [3.991, 4.459, 20.839], [3.942, 1.006, 20.826], [8.198, 7.714, 14.347], [9.145, 4.571, 18.784], [0.502, 2.539, 15.241], [8.312, 7.907, 20.812], [9.412, 7.957, 22.48], [0.097, 9.628, 15.954], [3.054, 4.459, 22.656], [0.138, 0.968, 19.598], [5.326, 4.732, 17.403], [2.422, 9.565, 20.819], [6.916, 0.78, 17.013], [1.806, 7.925, 18.777], [2.98, 8.227, 17.046], [4.888, 9.771, 20.465], [0.686, 0.957, 23.554], [8.726, 0.866, 18.666], [1.561, 2.772, 17.144], [9.626, 7.636, 15.726], [9.638, 2.744, 18.232], [1.725, 2.704, 22.705], [0.685, 7.952, 23.552], [7.212, 2.601, 19.009], [1.319, 9.95, 19.076], [2.065, 3.993, 15.02], [1.894, 9.952, 17.156], [2.913, 4.289, 18.825], [2.884, 4.959, 12.409], [4.494, 8.426, 18.394], [7.284, 5.783, 19.124], [5.665, 1.97, 11.887], [7.64, 0.635, 14.754], [9.644, 7.02, 12.893], [0.791, 6.197, 15.258], [9.616, 9.643, 11.883], [4.562, 9.028, 15.957], [3.164, 9.518, 13.836], [6.526, 7.195, 17.07], [8.488, 0.991, 12.632]]}, "structure_after_r2SCAN": {"cell_angstrom": [10.5, 10.5, 29.0], "elements": "O O Si O Si Si Si O O O O Si O O O O O O O Si O Si O Si O Si Si O O Si O Si O O O O O Si O O Si O Si Si O O Si O O O O Si Si O O O Si O Si O O O O O O O O Si O Si Si O O O O O Hf O O Hf Hf Hf O O Hf O O O O O Hf O O Hf Hf Hf Hf O O O O O Hf O Hf O O O Hf O O O O O O O Hf Hf Hf Hf Hf O Hf Hf O O O O O O Hf O O Hf O O O Hf O O Hf O O O Ce O O O Ce O Ce Ce O O O O", "tags": "101011100100100101101010100100100100001110111010000001001110011101100010112121111111211222211212121111211221211222221111112121111111211112211111111111111111", "positions_angstrom": [[3.654, 1.326, 10.263], [4.858, 1.587, 7.915], [4.825, 6.654, 9.795], [4.294, 5.002, 6.993], [8.872, 2.536, 12.499], [4.336, 0.941, 11.684], [7.734, 4.262, 15.517], [9.667, 4.363, 6.398], [8.791, 8.791, 8.541], [10.157, 2.849, 13.389], [9.619, 6.216, 8.061], [8.195, 3.984, 7.019], [3.814, 5.699, 10.592], [8.882, 0.385, 5.447], [7.023, 5.058, 6.662], [9.059, 2.895, 10.937], [2.601, 3.229, 6.182], [0.72, 5.312, 11.563], [6.58, 3.855, 10.629], [2.325, 1.642, 6.283], [1.919, 0.721, 19.209], [7.65, 1.052, 6.292], [1.275, 0.816, 14.676], [9.894, 7.629, 8.798], [3.094, 1.274, 12.698], [5.708, 5.776, 7.25], [1.197, 8.036, 6.522], [1.883, 5.908, 17.07], [0.794, 8.129, 8.119], [0.125, 5.529, 6.967], [5.634, 7.56, 10.854], [8.999, 10.402, 8.547], [2.305, 1.253, 7.886], [7.218, 4.522, 17.143], [0.942, 1.291, 5.54], [7.701, 0.554, 7.844], [5.988, 5.991, 8.838], [3.509, 1.893, 8.792], [4.897, 9.924, 11.596], [7.259, 8.726, 12.537], [4.322, 9.238, 14.376], [0.524, 9.231, 5.669], [5.702, 8.592, 12.07], [1.988, 0.241, 13.352], [7.364, 5.605, 14.711], [8.339, 3.732, 8.615], [5.982, 5.574, 17.691], [3.242, 3.494, 8.802], [4.696, 9.592, 7.358], [5.389, 7.23, 6.589], [7.774, 2.646, 6.24], [4.857, 0.524, 6.657], [4.173, 8.086, 7.266], [8.647, 5.444, 10.728], [3.883, 7.493, 8.76], [3.593, 0.827, 5.674], [8.138, 4.003, 10.185], [5.25, 0.071, 14.322], [9.887, 6.188, 11.462], [1.544, 5.079, 7.627], [6.196, 0.616, 5.759], [4.886, 4.236, 12.745], [7.521, 3.378, 12.974], [10.071, 7.519, 10.437], [0.556, 6.672, 5.901], [9.2, 0.223, 10.104], [5.017, 8.053, 13.463], [10.387, 0.167, 6.026], [2.803, 8.039, 6.406], [2.924, 4.26, 7.397], [6.1, 3.404, 12.126], [10.269, 0.291, 7.637], [1.595, 2.466, 21.003], [7.495, 0.709, 20.836], [5.097, 4.172, 21.857], [0.888, 10.288, 12.259], [0.822, 5.918, 22.834], [4.018, 5.931, 20.408], [9.201, 9.326, 14.122], [0.844, 5.736, 19.001], [5.763, 8.869, 17.372], [5.769, 2.514, 17.218], [3.903, 2.226, 16.872], [6.514, 9.582, 19.132], [8.508, 0.67, 22.611], [4.043, 2.43, 20.418], [9.322, 0.858, 15.77], [5.096, 0.672, 21.864], [7.294, 2.42, 22.958], [2.152, 7.67, 22.795], [5.985, 5.924, 21.238], [1.268, 7.946, 15.406], [2.318, 6.066, 13.681], [0.823, 9.416, 22.837], [3.116, 7.689, 20.981], [5.986, 2.421, 21.239], [0.461, 2.328, 19.218], [7.292, 5.914, 22.954], [9.516, 5.919, 18.326], [9.325, 9.582, 17.849], [7.01, 8.923, 15.55], [9.327, 4.034, 15.613], [8.509, 4.17, 22.599], [6.851, 2.855, 15.445], [2.681, 3.777, 16.995], [2.148, 0.668, 22.785], [9.571, 2.412, 21.895], [-0.231, 4.127, 19.848], [5.986, 9.422, 21.242], [7.562, 4.089, 20.847], [1.581, 5.939, 20.941], [7.291, 9.416, 22.964], [9.57, 5.917, 21.898], [9.57, 9.416, 21.907], [5.095, 7.672, 21.866], [-0.217, 4.165, 23.671], [3.114, 4.164, 20.986], [3.074, 0.706, 20.973], [7.918, 7.53, 14.37], [8.424, 4.377, 19.005], [0.172, 2.399, 15.326], [7.401, 7.629, 20.943], [8.508, 7.67, 22.607], [-0.333, 9.329, 15.999], [2.15, 4.172, 22.783], [-0.606, 0.65, 19.722], [4.71, 4.642, 17.313], [1.539, 9.35, 20.974], [6.564, 0.619, 17.026], [1.547, 7.706, 18.996], [2.552, 7.938, 17.112], [3.999, 9.454, 20.512], [-0.218, 0.67, 23.68], [7.992, 0.624, 18.835], [0.974, 2.588, 17.261], [9.355, 7.387, 15.724], [8.902, 2.503, 18.38], [0.821, 2.417, 22.832], [-0.219, 7.664, 23.679], [6.401, 2.32, 19.107], [0.644, 9.675, 19.114], [1.678, 3.897, 15.202], [1.361, 9.584, 17.218], [2.214, 4.093, 18.983], [2.814, 4.791, 12.196], [4.152, 8.108, 18.277], [6.461, 5.53, 19.226], [5.614, 1.854, 12.006], [7.34, 0.488, 14.761], [9.478, 6.829, 12.918], [0.595, 6.016, 14.93], [9.431, 9.621, 11.917], [4.137, 8.777, 15.917], [2.867, 9.443, 13.734], [6.242, 6.98, 17.028], [8.433, 0.982, 12.736]]}, "run_times": ["melt and quench of 2 cells with the learned potential PET-MAD, 64 runs (156 atoms): 2,606 to 5,207 s each on 4 vCPUs (AMD EPYC, Intel Xeon).", "r²SCAN relaxation, 128 runs (156 atoms): 310 to 4,120 s each on 16 vCPUs (AMD EPYC, Intel Xeon).", "HSE06 single point, 4 runs (156 atoms): 414 to 1,351 s each on 16 vCPUs (AMD EPYC)."]}